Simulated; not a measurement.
{"formula": "SrPt3In3", "space_group": "P6_3/m", "property": "optical response and colour of a metal", "method": {"name": "r²SCAN", "program": "dft", "known_error": "In our tests on 21 metals, its reflectance near 633 nm missed the measured one by 4 percentage points in the median, but by 19 to 28 in copper, TiN and AuAl₂, and in an earlier test by 38 in VN."}, "notes": ["The spectrum is that of independent particles, without local fields or spin–orbit coupling. The free electrons' damping isn't calculated, but taken as 0.1 eV. The transitions between bands are smeared by 0.1 eV, and their lifetimes, which would smooth peaks and dips, are left out.", "A reflectance is a flat surface's at normal incidence, and the colour is that of its mirror reflection in daylight. They and ε are means over polarisations. The film is free-standing and has that mean ε, and the sunlight is AM1.5G. The sphere is far smaller than the wavelength, and a value for a range is a mean over photon energy.", "The lowest plasmon is taken as the first energy at which ε₁ rises through zero with an ε₂ under 2, or under 5 if that zero is sharp. The strongest peak of energy loss can lie far higher. Over 8 eV ε₁ often grazes zero, so the plasmon can be many eV wide, and another zero could have counted. Its energy hasn't been tested against measurement."], "structure": {"cell": {"a": 9.314, "c": 4.431}, "sites": [["Sr", "2c", "1/3", "2/3", 0.25], ["Pt", "6h", 0.4342, 0.0434, 0.25], ["In", "6h", 0.3122, 0.2496, 0.25]], "relaxed_in": "r²SCAN", "starting_structure": "a calculated one from the Alexandria database"}, "values": {"unscreened_plasma_energy_of_free_electrons_eV": 3.16, "least_unscreened_plasma_energy_over_polarisations_eV": 2.08, "polarisation_of_plasmon_and_onset": "along c", "lowest_plasmon_eV": 10.79, "interband_onset_eV": null, "reflectance_percent": {"450 nm": 50, "550 nm": 55, "633 nm": 61, "650 nm": 62}, "permittivity_at_633_nm": {"ε1": -6.8, "ε2": 15}, "interband_ε2": {"0.5 eV": 81, "0.75 eV": 60, "1 eV": 40, "1.25 eV": 40, "1.5 eV": 24, "2 eV": 14, "3 eV": 8.8, "5 eV": 5.2}, "plasmonic_quality_−ε1/ε2_at_633_nm": 0.45, "colour_CIELAB": {"L*": 80, "a*": 2, "b*": 6, "C*": 7}, "sunlight_absorbed_by_an_opaque_piece_percent": 39, "daylight_through_a_10_nm_film_percent": 32, "width_of_hyperbolic_range_eV": 0.0, "absorption_of_a_small_sphere_in_water_um2_per_um3": {"400 to 700 nm": 22, "700 to 1350 nm": 4.6}, "mean_interband_ε2_from_800_to_2500_nm": 48}, "ground_state": {"method": "r²SCAN", "program": "dft", "energy_above_hull_meV_per_atom": 88, "magnetic_order": "none"}, "notes_on_the_results": {"notes": ["The free electrons' plasma energy is 3.16 eV (2.1 across c and 4.6 along c). The plasmon is given for light polarised along c, where the crystal conducts best. That polarisation's ε₁ first rises through zero at 0.45 eV, but with an ε₂ of 79 that is too damped to count as a plasmon. The lowest zero that is sharp, or has little loss, is the plasmon at 10.79 eV.", "Up to 8 eV, the mean ε₂ of the transitions between bands has a local peak of 84 at 0.6 eV. For light polarised along c, the ε₂ of the transitions between bands is already over 1 at 0.3 eV, the lowest energy that is looked at, so no onset is given. A clear window, in which it stays under 1 just above the plasmon, is looked for only where the plasmon lies under 5 eV.", "At 633 nm, by axis, ε is −3.0 + 17i across c and −14 + 11i along c. Depending on the polarisation, it reflects 55% across c and 75% along c, a contrast of 20 points.", "The absorption of a small sphere of it in water has no strong, clear peak between 0.5 and 5 eV, but rises to 92 μm² per μm³ by 5 eV. The sphere's plasmon needs ε₁ near −3.5 and a small ε₂.", "From 0.93 eV to 1.24 eV, ε₁ is negative for one polarisation and positive for another, and that is the widest of several such stretches. But to count as hyperbolic it has to be larger in size than ε₂ in both, and no such range is 0.05 eV wide. Within that stretch it comes nearest at 1.05 eV, where ε is 8.0 + 32i across c and −25 + 60i along c.", "The remaining notes are on the crystal's structure and ground state.", "Another structure of this formula, one from OQMD in space group Pmmn, lies 75 meV per atom below the crystal."]}, "run_times": {"this_property": ["r²SCAN single point with independent-particle optics (14 atoms, 250 k-points, 237 bands, k·p interpolation between the k-points): 1.9 min on 4 vCPUs (AMD EPYC)."]}}